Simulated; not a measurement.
{"formula": "GdB3O6", "space_group": "C2/c", "property": "electric field gradients and quadrupole couplings", "method": {"name": "r²SCAN", "program": "dft", "known_error": "In our tests on 74 crystals, none a known magnet or with a U, 83 quadrupole couplings lay typically 10% from the measured ones, but small ones can be far off, and in four salts with nearly degenerate d orbitals Fe's Mössbauer splittings were mostly 1.6 to 3 times too large."}, "notes": ["The gradients are for atoms at rest. Vzz is the tensor's principal value of largest size. A coupling is the size of eQVzz/h, for the isotope's tabulated quadrupole moment Q (Stone, IAEA, INDC(NDS)-0833, 2021). A site's number counts its element's sites in the structure's order.", "Spin–orbit coupling is left out, which can move the gradients at and beside Gd. In our tests it moved some heavy elements' by next to nothing, and Bi's in Bi₂Se₃ by over half.", "The gradient at Gd is less sure than the known error says: in our tests on three metals, Gd's was 0.4 to 1.6 times the measured one.", "The gradients are those of the magnetic state, whose order, uneven filling of the orbitals or slight distortion can give a site a gradient or an asymmetry that the structure's symmetry forbids. Where it makes a site's atoms differ, the largest is given. An NQR line leaves out the hyperfine field of that order, which would split it.", "The remaining notes are on the crystal's structure and ground state.", "The gap in r²SCAN is typically 20 to 30% too narrow, by our tests.", "r²SCAN can choose the wrong magnetic order, or give one to a crystal that really has none."], "caution": "Some of these results are doubtful; see the notes after them.", "values": {"sites": {"Gd": {"Vzz_1e21_V_per_m2": -12.4, "asymmetry": 0.24, "isotope": "155Gd", "quadrupole_coupling_size_MHz": 380, "highest_NQR_line_MHz": 192}, "B1": {"Vzz_1e21_V_per_m2": 0.143, "asymmetry": 0.77, "Vzz_axis": "at 67° to its shortest bond (to O)", "isotope": "11B", "quadrupole_coupling_size_MHz": 0.14, "highest_NQR_line_MHz": 0.077}, "B2": {"Vzz_1e21_V_per_m2": 2.8, "asymmetry": 0.41, "Vzz_axis": "at 87° to its shortest bond (to O)", "isotope": "11B", "quadrupole_coupling_size_MHz": 2.74, "highest_NQR_line_MHz": 1.41}, "O1": {"Vzz_1e21_V_per_m2": -9.66, "asymmetry": 1.0, "isotope": "17O", "quadrupole_coupling_size_MHz": 5.98, "highest_NQR_line_MHz": 1.58}, "O2": {"Vzz_1e21_V_per_m2": 8.44, "asymmetry": 0.96, "isotope": "17O", "quadrupole_coupling_size_MHz": 5.22, "highest_NQR_line_MHz": 1.39}, "O3": {"Vzz_1e21_V_per_m2": -5.17, "asymmetry": 0.59, "isotope": "17O", "quadrupole_coupling_size_MHz": 3.2, "highest_NQR_line_MHz": 0.906}}}, "structure": {"cell": {"a": 9.686, "b": 8.031, "c": 6.251, "beta": 126.31}, "sites": [["Gd", "4e", 0, 0.2021, 0.25], ["B", "4e", 0, 0.7794, 0.25], ["B", "8f", 0.2255, 0.4354, 0.0879], ["O", "8f", 0.1014, 0.3136, -0.0048], ["O", "8f", 0.1048, 0.1106, 0.7079], ["O", "8f", 0.2009, 0.408, 0.5046]], "relaxed_in": "r²SCAN", "starting_structure": "a measured one from the Crystallography Open Database"}, "ground_state": {"method": "r²SCAN", "program": "dft", "energy_above_hull_meV_per_atom": 2, "magnetic_order": "ferromagnetic", "kind_of_order_is_decided_in_this_method": false}, "notes_on_the_results": {"notes": ["By Löwdin's projections, B1's p orbital along the axis of Vzz holds 0.58 electrons, and the two across it 0.59 each on average; B2's p orbital along the axis of Vzz holds 0.48 electrons, and the two across it 0.64 each on average. These counts move charge from anions to cations, so they compare only between sites with like neighbours, and to about 0.03 electron. In our tests an imbalance of under 0.2 electron followed the gradient poorly.", "Where the asymmetry is near 1, Vzz's sign and axis say little.", "The remaining notes are on the crystal's structure and ground state.", "The magnetic order is undecided, since the lowest states are too close to rank with confidence.", "The gap depends on the order: in r²SCAN and on the same k-points, another state, with opposed spins and no net moment, has a gap that is 0.08 eV wider."]}, "run_times": {"this_property": ["r²SCAN single point with electric field gradients (20 atoms, 6×6×6 k-mesh, spin-polarised): 36 s on 16 vCPUs (AMD EPYC).", "r²SCAN single point (20 atoms, 6×6×6 k-mesh, spin-polarised): 35 s on 16 vCPUs (AMD EPYC).", "Together these used 19 vCPU-minutes."]}}